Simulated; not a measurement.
{"formula": "MgRuCuZn", "space_group": "Pmmm", "property": "Bader charges", "method": {"name": "r²SCAN, with Bader's analysis of the density", "program": "our DFT code", "known_error": "In our tests on over 100 crystals, our DFT code's and VASP's mean charges of an element differed by 0.01 e in the median, and by about 0.3 e at most, in perchlorates, where our DFT code's match a calculation with all the electrons."}, "notes": ["A Bader charge is not an oxidation state: in a salt it's usually smaller, and in an alloy it also counts how the atoms share the space.", "Our own script averages the atoms' charges, and gives any maximum of the density on a bond between two like atoms of a non-metal or metalloid to those atoms.", "Electrons between the atoms, as in an electride, count as an atom's unless the density has a maximum there."], "structure": {"cell": {"a": 3.388, "b": 3.979, "c": 4.062}, "sites": [["Mg", "1a", 0, 0, 0], ["Ru", "1d", 0.5, 0, 0.5], ["Cu", "1f", 0.5, 0.5, 0], ["Zn", "1g", 0, 0.5, 0.5]], "relaxed_in": "r²SCAN", "starting_structure": "a calculated one from the Alexandria database"}, "values": {"mean_charges_e": {"Mg": 1.58, "Ru": -1.06, "Cu": -0.49, "Zn": -0.03}, "mean_basin_volumes_Å3": {"Mg": 5.0, "Ru": 20.8, "Cu": 15.4, "Zn": 13.5}}, "ground_state": {"method": "r²SCAN", "program": "our DFT code", "energy_above_hull_meV_per_atom": 70, "magnetic_order": "none"}, "run_times": {"this_property": ["Our DFT code, r²SCAN single point with Bader charges (4 atoms, 3,696 k-points): 64 s on 4 vCPUs (Intel Xeon)."]}}